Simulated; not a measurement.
{"formula": "In6GeBr8", "space_group": "R-3", "property": "electric field gradients and quadrupole couplings", "method": {"name": "r²SCAN+rVV10", "program": "dft", "known_error": "In our tests on 74 crystals, 83 quadrupole couplings of various elements lay typically 10% from the measured ones, and within 25% four times in five, though small ones can be far off."}, "notes": ["The gradients are for atoms at rest. Vzz is the tensor's principal value of largest size. A coupling is the size of eQVzz/h, for the isotope's tabulated quadrupole moment Q (Stone, IAEA, INDC(NDS)-0833, 2021). A site's number counts its element's sites in the structure's order.", "Spin–orbit coupling is left out, which can move the gradients at and beside In. In our tests it moved some heavy elements' by next to nothing, and Bi's in Bi₂Se₃ by over half.", "The remaining notes are on the crystal's structure and ground state.", "The gap of a halide in r²SCAN+rVV10 is typically 25 to 35% too narrow, by our tests."], "caution": "The crystal's structure or ground state is in some doubt; see the notes after the results.", "structure": {"cell": {"a": 9.746, "c": 18.346}, "sites": [["In", "18f", 0.0147, 0.3975, 0.9206], ["Ge", "3a", 0, 0, 0], ["Br", "6c", 0, 0, 0.3012], ["Br", "18f", -0.0121, 0.2291, 0.0861]], "relaxed_in": "r²SCAN+rVV10", "starting_structure": "a calculated one from the Alexandria database"}, "values": {"sites": {"In": {"Vzz_1e21_V_per_m2": -3.59, "asymmetry": 0.56, "isotope": "115In", "quadrupole_coupling_size_MHz": 66.9, "highest_NQR_line_MHz": 10.9}, "Ge": {"Vzz_1e21_V_per_m2": 0.84, "asymmetry": 0.0, "isotope": "73Ge", "quadrupole_coupling_size_MHz": 3.97, "highest_NQR_line_MHz": 0.661}, "Br1": {"Vzz_1e21_V_per_m2": -8.38, "asymmetry": 0.0, "Vzz_axis": "along c", "isotope": "79Br", "quadrupole_coupling_size_MHz": 62.5, "highest_NQR_line_MHz": 31.3}, "Br2": {"Vzz_1e21_V_per_m2": 12.2, "asymmetry": 0.42, "Vzz_axis": "at 13° to its shortest bond (to Ge)", "isotope": "79Br", "quadrupole_coupling_size_MHz": 90.8, "highest_NQR_line_MHz": 46.7}}}, "ground_state": {"method": "r²SCAN+rVV10", "program": "dft", "energy_above_hull_meV_per_atom": 101, "magnetic_order": "none"}, "notes_on_the_results": {"notes": ["By Löwdin's projections, Br1's p orbital along the axis of Vzz holds 1.86 electrons, and the two across it 1.74 each on average; Br2's p orbital along the axis of Vzz holds 1.68 electrons, and the two across it 1.81 each on average. These counts move charge from anions to cations, so they compare only between sites with like neighbours, and to about 0.03 electron. In our tests an imbalance of under 0.2 electron followed the gradient poorly.", "The remaining notes are on the crystal's structure and ground state.", "The crystal's relaxation moved far from the starting structure."]}, "run_times": {"this_property": ["r²SCAN+rVV10 single point with electric field gradients (15 atoms, 80 k-points): 10 s on 16 vCPUs (Intel Xeon).", "r²SCAN+rVV10 single point (15 atoms, 80 k-points): 13 s on 16 vCPUs (Intel Xeon).", "Together these used 6.1 vCPU-minutes."]}}